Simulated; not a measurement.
{"formula": "Sc2Cl3", "space_group": "C2/m", "property": "electric field gradients and quadrupole couplings", "method": {"name": "r²SCAN+rVV10", "program": "dft", "known_error": "In our tests on 74 crystals, 83 quadrupole couplings of various elements lay typically 10% from the measured ones, and within 25% four times in five, though small ones can be far off."}, "notes": ["The gradients are for atoms at rest. Vzz is the tensor's principal value of largest size. A coupling is the size of eQVzz/h, for the isotope's tabulated quadrupole moment Q (Stone, IAEA, INDC(NDS)-0833, 2021). A site's number counts its element's sites in the structure's order."], "caution": "The crystal's structure or ground state is in some doubt; see the notes after the results.", "values": {"sites": {"Sc1": {"Vzz_1e21_V_per_m2": -0.61, "asymmetry": 0.56, "isotope": "45Sc", "quadrupole_coupling_size_MHz": 3.23, "highest_NQR_line_MHz": 0.669}, "Sc2": {"Vzz_1e21_V_per_m2": 4.0, "asymmetry": 0.02, "isotope": "45Sc", "quadrupole_coupling_size_MHz": 21.3, "highest_NQR_line_MHz": 4.56}, "Cl1": {"Vzz_1e21_V_per_m2": -2.35, "asymmetry": 0.32, "Vzz_axis": "at 88° to its shortest bond (to Sc)", "isotope": "35Cl", "quadrupole_coupling_size_MHz": 4.64, "highest_NQR_line_MHz": 2.36}, "Cl2": {"Vzz_1e21_V_per_m2": 2.56, "asymmetry": 0.28, "Vzz_axis": "along a", "isotope": "35Cl", "quadrupole_coupling_size_MHz": 5.07, "highest_NQR_line_MHz": 2.56}, "Cl3": {"Vzz_1e21_V_per_m2": 1.33, "asymmetry": 0.38, "Vzz_axis": "at 33° to its shortest bond (to Sc)", "isotope": "35Cl", "quadrupole_coupling_size_MHz": 2.62, "highest_NQR_line_MHz": 1.34}}}, "structure": {"cell": {"a": 15.351, "b": 3.521, "c": 9.253, "beta": 108.4}, "sites": [["Sc", "4i", 0.087, 0, 0.4607], ["Sc", "4i", 0.4163, 0, 0.2406], ["Cl", "4i", 0.141, 0, 0.9581], ["Cl", "4i", 0.2964, 0, 0.3735], ["Cl", "4i", 0.4194, 0, 0.7493]], "relaxed_in": "r²SCAN+rVV10", "starting_structure": "a guess, made by putting other elements into another crystal's structure, and relaxing or resizing it with learned potentials"}, "ground_state": {"method": "r²SCAN+rVV10", "program": "dft", "energy_above_hull_meV_per_atom": 0, "magnetic_order": "none"}, "notes_on_the_results": {"notes": ["By Löwdin's projections, Cl1's p orbital along the axis of Vzz holds 1.87 electrons, and the two across it 1.82 each on average; Cl2's p orbital along the axis of Vzz holds 1.80 electrons, and the two across it 1.84 each on average; Cl3's p orbital along the axis of Vzz holds 1.79 electrons, and the two across it 1.82 each on average. These counts move charge from anions to cations, so they compare only between sites with like neighbours, and to about 0.03 electron. In our tests an imbalance of under 0.2 electron followed the gradient poorly.", "The remaining notes are on the crystal's structure and ground state.", "The crystal's relaxation moved far from the starting structure.", "At its size, the gap in r²SCAN+rVV10 is typically 20 to 40% too narrow, by our tests, and can be under half the real one."]}, "run_times": {"this_property": ["r²SCAN+rVV10 single point with electric field gradients (10 atoms, 180 k-points): 9 s on 16 vCPUs (Intel Xeon).", "r²SCAN+rVV10 single point (10 atoms, 180 k-points): 14 s on 16 vCPUs (Intel Xeon).", "Together these used 6.1 vCPU-minutes."]}}